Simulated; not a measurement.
{"formula": "Na2NiRhF8", "space_group": "Cmmm", "property": "relaxed structure and formation energy", "method": {"name": "r²SCAN+U (U = 2.4 eV on Ni)", "program": "dft", "known_error": "On oxides and halides with a U in our tests, it missed measured formation enthalpies by 0.03 eV per atom and volumes by 1% on average. Its competing phases and elements may have used any of our builds. Put on one zero, their energies agreed within 0.13 meV per atom in nine of ten, but about one magnetic run in fifty ended in another state."}, "notes": ["A learned potential took the relaxation's first steps, and DFT finished it. No distortion of lower symmetry was looked for, except any that an order of spins or orbitals brings, so the crystal may be unstable against one.", "The hull is built from a list of measured and predicted phases of these elements, in the same method. Most of those were relaxed by a learned potential and then loosely by DFT, which in a few left the potential's cell as it was.", "The energies of the metals with a U, and of O₂, F₂ and Cl₂, each have a shift that is fitted to measured formation enthalpies.", "In our tests on fluorides of Cr and Co, the method favoured the metal's higher valence by about 0.2 eV per metal atom, which bears on the energy above the hull.", "A label such as F1 counts that element's sites, in the structure's order.", "The formation energy is relative to bcc Na, Ni's fitted energy, fcc Rh and F₂'s fitted energy.", "Our list of phases has no other structure of this formula, so none was compared.", "Its gap is called direct or indirect in the zone of the magnetic cell, which is twice as large as the crystal's primitive cell and folds its bands.", "The calculation leaves out spin–orbit coupling, which is strong on Rh, and can change or remove the moments, and with them the order and any gap.", "r²SCAN+U can choose the wrong magnetic order, or give one to a crystal that really has none."], "caution": "Some of these results are doubtful; see the notes after them.", "structure": {"cell": {"a": 6.859, "b": 7.176, "c": 6.385}, "sites": [["Na", "4k", 0, 0, 0.2383], ["Ni", "2b", 0.5, 0, 0], ["Rh", "2c", 0.5, 0, 0.5], ["F", "4g", 0.225, 0, 0], ["F", "4h", 0.2242, 0, 0.5], ["F", "8n", 0, 0.3231, 0.2704]], "relaxed_in": "r²SCAN+U (U = 2.4 eV on Ni)", "before_relaxation": {"source": "a calculated one from the Alexandria database", "space_group": "Cmmm", "cell": {"a": 6.948, "b": 7.327, "c": 6.514}, "sites": [["Na", "4k", 0, 0, 0.2376], ["Ni", "2b", 0.5, 0, 0], ["Rh", "2c", 0.5, 0, 0.5], ["F", "4g", 0.2258, 0, 0], ["F", "4h", 0.2232, 0, 0.5], ["F", "8n", 0, 0.3248, 0.2701]]}}, "values": {"formation_energy_eV_per_atom": -2.306, "energy_above_hull_meV_per_atom": 66, "band_gap_eV": 0.26, "gap_is_direct": false, "least_direct_gap_eV": 0.29, "density_g_per_cm3": 3.8, "volume_Å3_per_atom": 13.1, "magnetic_order": "antiferromagnetic", "kind_of_order_is_decided_in_this_method": false, "net_moment_μB_per_formula_unit": 0.0, "dimensions_of_bonding": 3, "is_polar": false, "nearest_neighbours_Å": {"Ni–F": 1.89, "Rh–F": 1.89, "Na–F": 2.17}, "neighbours": {"Na": "6 F (2 at 2.17, 2 at 2.27 and 2 at 2.33 Å) [NaF₆ octahedron, angles 85 to 94°]", "Ni": "6 F (2 at 1.89 and 4 at 2.14 Å, the nearest two 180° apart) [NiF₆ octahedron, uneven bonds, angles 73 to 107°]", "Rh": "6 F (2 at 1.89 and 4 at 1.94 Å) [RhF₆ octahedron, angles 82 to 98°]", "F1": "1 Ni at 1.89 Å and 2 Na at 2.17 Å", "F2": "1 Rh at 1.89 Å and 2 Na at 2.27 Å", "F3": "1 Rh at 1.94 Å, 1 Ni at 2.14 Å and 1 Na at 2.33 Å"}, "shortest_distances_of_other_pairs_Å": {"Na–Na": 3.04, "Ni–Rh": 3.19, "Na–Ni": 3.75, "Na–Rh": 3.81}, "lowest_mixture_of_other_formulas": [{"formula": "Na2RhF6", "space_group": "P4_2/mnm", "share_of_atoms": 0.75, "formation_energy_eV_per_atom": -2.392, "structure_is_by_analogy": true}, {"formula": "NiF2", "space_group": "P4_2/mnm", "share_of_atoms": 0.25, "formation_energy_eV_per_atom": -2.309, "structure_is_from": "the Materials Project"}], "energy_above_that_mixture_meV_per_atom": 66}, "notes_on_the_results": {"notes": ["Through its 6 F, Na shares edges with 2 Na, and corners with 4 Ni and 4 Rh. Through its 6 F, Ni shares edges with 2 Rh, and corners with 8 Na. Through its 6 F, Rh shares edges with 2 Ni, and corners with 8 Na.", "The magnetic order is undecided, since the lowest states are too close to rank with confidence.", "Occupations of the d shells' natural orbitals, out of 1 for each spin, with U = 2.4 eV on Ni: Ni, majority 1.00 × 4, 0.99 and minority 1.00 × 2, 0.99, 0.13, 0.06.", "The electrons with a U may settle in several states, and this is the lowest that a search found in this cell.", "The crystal has moments on Rh, which has no U, and in our tests on such compounds so narrow a gap in r²SCAN+U was typically a seventh of HSE06's."]}, "run_times": {"relaxation_and_ground_state": ["The learned potential PET-OMat, first guess at the structure, which DFT may not use (12 atoms): 12 s on 4 vCPUs (Intel Xeon).", "r²SCAN+U single point, 12 runs: from 10 s (12 atoms, 72 k-points, spin-polarised) to 54 s (12 atoms, 256 k-points, spin-polarised) on 4 vCPUs (Intel Xeon), summing to 5.4 min.", "r²SCAN+U single point, 8 runs (spin-polarised): from 12 s (24 atoms, 64 k-points, light settings) to 21 s (48 atoms, 32 k-points, light settings) on 16 vCPUs, summing to 2.2 min.", "r²SCAN+U search for the lowest filling of the orbitals, 2 runs (spin-polarised, light settings): 11 s (24 atoms, 8 k-points) and 65 s (12 atoms, 3×3×3 k-mesh) on 4 vCPUs (Intel Xeon).", "r²SCAN+U relaxation (12 atoms, 108 k-points, spin-polarised, 6 steps): 19 s on 16 vCPUs (Intel Xeon).", "r²SCAN+U single point with band energies, 2 runs (24 atoms, 128 k-points, spin-polarised): 34 s (bands at 28 k-points) and 47 s (bands at 95 k-points) on 16 vCPUs (Intel Xeon).", "Together these used 90 vCPU-minutes."]}}